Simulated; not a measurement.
{"formula": "LiPuO4", "space_group": "P2_1/c", "property": "altermagnetism and spin splitting", "method": {"name": "r²SCAN+U (U = 1 eV on Pu)", "program": "dft", "known_error": "Its classing of a given order agreed with a second analysis for all 137 antiferromagnets in our tests, and r²SCAN overstated the largest splitting by 40% in the one metal that we set against photoemission (Yang et al., arXiv:2405.12575)."}, "notes": ["These values belong to the calculated collinear order, which may well not be the real one, and another order would have others.", "In the calculated order, spins are opposed in all of the Pu–Pu pairs at 3.93 Å and in none at 5.12 Å. The real crystal's pattern can be another.", "The remaining notes are on the crystal's structure and ground state.", "The moments on plutonium are the spins alone, without the orbital moment, which opposes the spin and is usually as large or larger. The real moments on plutonium, and their order, may be quite different, or they may vanish.", "With spin–orbit coupling a gap in r²SCAN+U is usually too narrow, so it needn't be nearer the real one than the gap without.", "r²SCAN+U can choose the wrong magnetic order, or give one to a crystal that really has none."], "caution": "Some of these results are doubtful; see the notes after them.", "values": {"is_altermagnet": true, "largest_spin_moment_within_a_sphere_μB": 1.0, "wave_type": "d", "mean_splitting_in_the_top_1_eV_of_filled_states_eV": 0.037, "mean_splitting_in_the_bottom_1_eV_of_empty_states_eV": 0.032, "largest_splitting_in_those_filled_states_eV": 0.255, "is_clearly_below_other_sorts_of_order": false, "best_other_order_less_best_altermagnet_meV_per_magnetic_atom": -0.1}, "structure": {"cell": {"a": 5.734, "b": 5.122, "c": 5.968, "beta": 117.78}, "sites": [["Li", "2a", 0, 0, 0], ["Pu", "2d", 0.5, 0, 0.5], ["O", "4e", 0.191, 0.1733, 0.3811], ["O", "4e", 0.3456, 0.6864, 0.6794]], "relaxed_in": "r²SCAN+U (U = 1 eV on Pu)", "starting_structure": "a calculated one from the Alexandria database"}, "ground_state": {"method": "r²SCAN+U", "program": "dft", "energy_above_hull_meV_per_atom": 81, "magnetic_order": "antiferromagnetic"}, "notes_on_the_results": {"notes": ["It is an altermagnet, of d-wave type. No translation or inversion takes one spin's atoms to the other's, but a twofold screw rotation does. So the two spins' bands are split, with a sign that changes across two surfaces through Γ. Of the orders that were searched, the best that isn't an altermagnet lies within 0.5 meV per Pu of it, which is too close to rank. That compares the best order of each sort on the structure and k-points of the search's rougher runs, and so leaves out what each gains by relaxing. An order that alternates from cell to cell is no altermagnet. For each of the 7 distinct ways to double the cell, the one that is most like this order was also run, with no atom moved from this order's own relaxed structure. The lowest of those, which alternates across the (100) planes, lies within 0.5 meV per Pu of it, which is too close to rank. The energy that is given for the best other order counts the lowest of the doubled cells too.", "The splittings leave out spin–orbit coupling, and are between each band and the same band of the other spin at its k-point. A mean splitting is over a mesh of 1,009 k-points that is skewed to keep off the planes where symmetry allows no splitting. The largest splitting found in the top 1 eV of the filled states is 0.26 eV, between −1.22 and −0.97 eV from the valence top, at a point near k = (0.04, 0.36, −0.27). Bands are paired in order of energy, which understates a splitting where they cross. Here k is in the reciprocal axes of the conventional cell."]}, "run_times": {"this_property": ["r²SCAN+U single point with band energies (12 atoms, 240 k-points, bands at 504 k-points, spin-polarised): 1.8 min on 16 vCPUs (Intel Xeon).", "r²SCAN+U single point, 8 runs (spin-polarised): from 41 s (12 atoms, 160 k-points) to 2.4 min (24 atoms, 80 k-points) on 16 vCPUs (Intel Xeon), summing to 11 min.", "Together these used 3.3 vCPU-hours."]}}